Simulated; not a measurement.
{"formula": "Co3Al", "space_group": "Pm-3m", "property": "plasma frequency and Fermi velocity", "method": {"name": "r²SCAN", "program": "The DFT code and BoltzTraP2 26.3.1", "known_error": "In our tests on 28 metals, its plasma frequencies missed the measured ones by 13% in the median and were mostly too high, most of all in the magnets Fe and FeSn, at 1.7 and 2.6 times the measured."}, "notes": ["BoltzTraP2 interpolated the bands from 385 irreducible k-points. The sums over the Fermi surface are at 300 K, without spin–orbit coupling. The plasma frequency is Drude's, unscreened. All electrons are taken to have one mean free path λ, which isn't calculated. Correlations that make electrons heavier are left out.", "These are the figures of the magnetic order that is given, and can change much with that order.", "The remaining notes are on the crystal's structure and ground state.", "r²SCAN puts the magnetic metals Cr, Fe and Co too low in energy beside many of their compounds, so one that has been made can seem unstable, most of all where that element is among its competing phases.", "r²SCAN can give a metal moments that are too large, or that the real one lacks, and can choose the wrong order."], "values": {"plasma_frequency_eV": 4.57, "rms_fermi_velocity_1e5_m_per_s": 4.08, "resistivity_times_mean_free_path_1e-16_ohm_m2": 11.2, "spin_polarisation_of_current_percent": 46}, "structure": {"cell": {"a": 3.586}, "sites": [["Co", "3c", 0, 0.5, 0.5], ["Al", "1a", 0, 0, 0]], "relaxed_in": "r²SCAN", "starting_structure": "a calculated one from the Open Quantum Materials Database"}, "ground_state": {"method": "r²SCAN", "program": "dft", "energy_above_hull_meV_per_atom": 107, "magnetic_order": "ferromagnetic"}, "notes_on_the_results": {"notes": ["The mean plasma frequency is 3.90 eV for the majority spin and 2.37 eV for the minority spin, which add in squares. In these sums the two spins have 0.19 and 0.36 states per eV and atom, with root-mean-square velocities of 5.88 and 2.63 × 10⁵ m/s. With one relaxation time, the current's spin polarisation is 46%, in favour of the majority spin.", "The remaining notes are on the crystal's structure and ground state.", "Another structure of this formula, one built by analogy with a form of Fe₃Al, in space group Fm-3m, lies 63 meV per atom below the crystal."]}, "run_times": {"this_property": ["r²SCAN single point with band energies, 5 runs (4 atoms, 4,394 k-points, spin-polarised): from 23 s (bands at 70 k-points) to 39 s (bands at 320 k-points) on 4 vCPUs (Intel Xeon), summing to 2.6 min.", "BoltzTraP2, band interpolation and Boltzmann transport, 3 runs (4 atoms, 10 bands): from 16 s (168 irreducible k-points) to 18 s (385 irreducible k-points) on 4 vCPUs (AMD EPYC), summing to 52 s.", "Together these used 14 vCPU-minutes."]}}